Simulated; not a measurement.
{"formula": "SnVO2", "space_group": "C2/m", "property": "pair of antisites", "of": {"defect": "Sn and V on each other's sites", "charge": 0}, "method": {"name": "r²SCAN+U (U = 1 eV on V) supercell, relaxed in a fixed cell", "program": "dft", "known_error": "It wasn't checked against measurement; in our tests larger cells changed it by up to 0.52 eV, and may change it by more where the two atoms aren't neighbours or leave their sites."}, "notes": ["Two nearby atoms of unlike elements, from among Sn and V, were exchanged in an antiferromagnetic supercell of 80 atoms that repeats every 10.9 Å, and all atoms were relaxed in the fixed cell.", "The values leave out spin–orbit coupling.", "The remaining notes are on the crystal's structure and ground state.", "r²SCAN+U can choose the wrong magnetic order, or give one to a crystal that really has none.", "With a U, an order of the d orbitals can distort a crystal far more than it really does."], "caution": "Some of these results are doubtful; see the notes after them.", "structure": {"cell": {"a": 5.449, "b": 3.032, "c": 6.816, "beta": 104.53}, "sites": [["Sn", "2a", 0, 0, 0], ["V", "2d", 0, 0.5, 0.5], ["O", "4i", 0.1125, 0, 0.347]], "relaxed_in": "r²SCAN+U (U = 1 eV on V)", "starting_structure": "a calculated one from the Alexandria database"}, "values": {"energy_to_exchange_two_nearby_atoms_eV": 1.16}, "ground_state": {"method": "r²SCAN+U", "program": "dft", "energy_above_hull_meV_per_atom": 111, "magnetic_order": "antiferromagnetic", "kind_of_order_is_decided_in_this_method": false}, "notes_on_the_results": {"notes": ["The cheapest pair is Sn–V (3.73 Å), whose exchange takes 1.16 eV.", "The mean distance to the atoms that were nearest to each site goes from 2.29 to 2.15 Å with V on Sn's site (2 O) and from 2.05 to 2.08 Å with Sn on V's site (6 O).", "The exchanged atoms' moments: V +2.2 μB, against −1.5 on its own site. Each is counted in a sphere whose size follows the atom's shortest bond, so part of a change can come from that. It has a net moment of 5.23 μB.", "With a U, electrons can settle in several states. Those beside the swap weren't fully searched, and no start moved an electron between atoms, so a lower state may have been missed.", "The final run's finer k-points raised the swap's energy by 0.08 eV, which is included. A learned potential (PET-OMat) gave DFT its first guesses, and found no other low minimum by pushing the atoms around this pair, leaving aside any in which it goes back. Also relaxed: Sn–V (3.79 Å), 0.06 eV higher.", "The remaining notes are on the crystal's structure and ground state.", "The crystal's relaxation began in space group R-3m with 4 atoms in the primitive cell, and didn't keep that symmetry.", "The magnetic order is undecided, since the lowest states are too close to rank with confidence.", "The crystal comes out as a metal with its U, which suits insulators: a U favours moments, and an order of charges or orbitals that would open a gap can be missed."]}, "run_times": {"this_property": ["The learned potential PET-OMat, relaxations of a supercell with an antisite pair (80 atoms, 2 defect positions): 32 s on 16 vCPUs (Intel Xeon).", "r²SCAN+U relaxation in a fixed cell, 4 runs (80 atoms, 18 k-points, spin-polarised): from 6.2 min (4 steps) to 12 min (5 steps) on 16 vCPUs (AMD EPYC), summing to 36 min.", "r²SCAN+U single point, 3 runs (spin-polarised): from 80 s (8 atoms, 1,440 k-points) to 4.1 min (80 atoms, 18 k-points) on 16 vCPUs (AMD EPYC), summing to 9.0 min.", "r²SCAN+U single point (8 atoms, 180 k-points, spin-polarised): 34 s on 4 vCPUs (AMD EPYC).", "r²SCAN+U single point, 3 runs (80 atoms, 144 k-points, spin-polarised): 14 to 16 min each on 32 vCPUs (AMD EPYC), summing to 45 min.", "Together these used 36 vCPU-hours.", "Its runs, timed or not, include those on the perfect crystal."]}}